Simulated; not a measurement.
{"formula": "Mg4Pd5Zn", "space_group": "P4/mmm", "property": "plasma frequency and Fermi velocity", "method": {"name": "r²SCAN", "program": "The DFT code and BoltzTraP2 26.3.1", "known_error": "In our tests on 28 metals, its plasma frequencies missed the measured ones by 13% in the median and were mostly too high, most of all in the magnets Fe and FeSn, at 1.7 and 2.6 times the measured."}, "notes": ["BoltzTraP2 interpolated the bands from 344 irreducible k-points. The sums over the Fermi surface are at 300 K, without spin–orbit coupling. The plasma frequency is Drude's, unscreened. All electrons are taken to have one mean free path λ, which isn't calculated. Correlations that make electrons heavier are left out."], "values": {"plasma_frequency_eV": 6.38, "rms_fermi_velocity_1e5_m_per_s": 8.86, "resistivity_times_mean_free_path_1e-16_ohm_m2": 12.2, "lowest_plasma_frequency_eV": 5.88, "highest_plasma_frequency_eV": 7.27, "resistivity_times_mean_free_path_along_best_axis_1e-16_ohm_m2": 10.7, "resistivity_times_mean_free_path_along_worst_axis_1e-16_ohm_m2": 13.0}, "structure": {"cell": {"a": 3.023, "c": 16.76}, "sites": [["Mg", "2g", 0, 0, 0.1021], ["Mg", "2g", 0, 0, 0.3059], ["Pd", "1c", 0.5, 0.5, 0], ["Pd", "2h", 0.5, 0.5, 0.2044], ["Pd", "2h", 0.5, 0.5, 0.4087], ["Zn", "1b", 0, 0, 0.5]], "relaxed_in": "r²SCAN", "starting_structure": "a calculated one from the Alexandria database"}, "ground_state": {"method": "r²SCAN", "program": "dft", "energy_above_hull_meV_per_atom": 4, "magnetic_order": "none"}, "notes_on_the_results": {"notes": ["The plasma frequency is 5.88 eV in the ab plane and 7.27 along c, with a root mean square of 6.38. On their own k-mesh, these sums have 0.30 states per eV and atom at the Fermi level.", "The resistivity times λ is 13.0 × 10⁻¹⁶ Ω m² in the ab plane and 10.7 along c, with a harmonic mean of 12.2."]}, "run_times": {"this_property": ["r²SCAN single point with band energies (10 atoms, 324 k-points, bands at 63 k-points): 24 s on 4 vCPUs (Intel Xeon).", "r²SCAN single point with band energies, 4 runs (10 atoms, 324 k-points): from 10 s (bands at 144 k-points) to 30 s (bands at 320 k-points) on 16 vCPUs (Intel Xeon), summing to 65 s.", "BoltzTraP2, band interpolation and Boltzmann transport, 3 runs (10 atoms, 10 bands): from 16 s (63 irreducible k-points) to 17 s (144 irreducible k-points) on 4 vCPUs (AMD EPYC), summing to 49 s.", "Together these used 22 vCPU-minutes."]}}